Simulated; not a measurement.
{"material": "amorphous Zn₅₀Sn₃₈Ga₁₂ oxide", "nominal_atomic_percent": {"Ga": 4.92, "O": 59.02, "Sn": 15.57, "Zn": 20.49}, "how_its_cells_were_made": "The learned potential PET-MAD-S 1.6 cooled 6 melts of about 100 atoms (starting temperature 3000 to 3500 K) at 67 to 78 K/ps, with its pressure corrected to DFT's, to 45% of their starting temperature, and then to 300 K in a few ps. VASP, in r²SCAN+rVV10 without spin, then relaxed each glass's atoms and volume at 0 K. Springs kept the hot anions from pairing. So fast a quench leaves more disorder than a real glass has, and the composition may really crystallise or unmix.", "cell": "Number 2 of 6. One cell's values scatter about the glass's.", "atoms_in_the_cell": {"Ga": 6, "O": 59, "Sn": 15, "Zn": 20}, "structure": {"method": "A learned potential's quench, last relaxed in r²SCAN+rVV10 by our DFT code.", "cubic_cell_side_angstrom": 10.727, "positions_angstrom": {"Ga": [[1.74, 4.23, 3.66], [8.39, 4.6, 8.73], [0.29, 8.17, 5.97], [4.36, 4.04, 5.19], [9.26, 4.98, 0.99], [10.41, 6.78, 3.18]], "O": [[9.44, 6.8, 1.41], [3.82, 9.85, 5.45], [6.65, 9.39, 5.56], [5.94, 8.63, 2.96], [5.37, 5.72, 9.04], [0.07, 5.05, 3.64], [1.17, 2.51, 3.44], [0.12, 1.81, 8.81], [2.51, 1.45, 0.13], [10.04, 9.84, 9.39], [6.3, 6.65, 5.14], [0.24, 4.44, 0.71], [4.89, 2.86, 9.56], [6.88, 0.63, 2.25], [2.27, 10.68, 8.62], [0.22, 6.4, 6.44], [2.55, 4.14, 10.17], [2.79, 4.46, 2.14], [4.37, 0.59, 2.86], [1.27, 7.08, 2.06], [7.63, 10.64, 8.19], [6.66, 1.66, 5.25], [8.65, 7.04, 3.84], [10.68, 1.15, 0.9], [1.68, 10.62, 3.23], [1.16, 9.38, 0.53], [7.92, 4.75, 10.49], [5.82, 4.05, 4.0], [3.57, 9.03, 1.5], [2.79, 4.95, 4.99], [5.45, 2.95, 1.53], [1.13, 6.99, 10.11], [5.1, 4.48, 6.81], [10.72, 3.16, 5.91], [8.99, 9.35, 1.4], [3.98, 2.35, 4.66], [4.83, 0.12, 7.79], [2.89, 2.58, 7.85], [2.49, 5.55, 7.89], [1.83, 8.29, 6.92], [6.7, 8.11, 8.18], [4.04, 8.63, 9.18], [8.42, 4.24, 5.07], [8.31, 4.23, 2.4], [3.51, 7.54, 3.82], [3.74, 6.57, 0.54], [8.16, 1.6, 0.01], [9.42, 8.95, 6.4], [4.4, 7.53, 6.61], [7.85, 2.94, 8.06], [0.46, 8.26, 4.13], [6.28, 8.67, 0.33], [6.41, 6.16, 2.12], [7.91, 5.68, 7.33], [9.23, 7.36, 9.34], [1.34, 0.56, 5.87], [10.25, 4.58, 8.53], [5.18, 0.36, 10.53], [9.35, 1.35, 3.44]], "Sn": [[5.69, 1.98, 3.48], [2.11, 8.73, 2.89], [3.44, 9.31, 7.38], [8.59, 8.86, 8.22], [10.25, 8.21, 0.11], [1.94, 5.64, 0.74], [5.09, 8.4, 4.82], [3.8, 1.2, 9.2], [5.32, 10.05, 1.61], [3.88, 4.38, 8.56], [7.33, 5.42, 3.85], [8.84, 0.63, 1.64], [1.13, 2.11, 7.04], [0.83, 0.28, 10.05], [6.06, 6.39, 7.22]], "Zn": [[5.96, 9.72, 9.23], [4.61, 6.99, 2.23], [7.35, 3.12, 6.25], [8.69, 1.43, 8.88], [0.66, 6.2, 8.37], [0.24, 0.88, 4.32], [5.25, 7.27, 10.12], [2.56, 6.45, 6.2], [9.85, 4.88, 6.27], [3.04, 0.68, 4.56], [1.61, 1.41, 1.94], [2.72, 8.35, 10.52], [6.33, 2.0, 10.72], [0.6, 3.52, 9.76], [7.56, 7.91, 1.78], [6.54, 4.49, 1.13], [6.42, 0.28, 6.55], [3.6, 3.15, 0.89], [9.69, 3.3, 3.75], [8.12, 8.39, 5.03]]}}, "density": {"method": "The volume that VASP's r²SCAN+rVV10 gave after the learned potential's quench.", "known_error": "It was 4% from the measured density (root mean square) in 45 oxide glasses and dense films.", "g_per_cm3": 5.99}, "thermal_conductivity": {"method": "Calculated by the harmonic theory of Allen and Feldman, in r²SCAN+rVV10 without spin, by our plane-wave PAW DFT code. That relaxed the cell's atoms again at its volume, to 0.003 eV/Å, and found its force constants by perturbation theory, at 500 eV and Γ. They were interpolated to 4×4×4 wavevectors, with the long-ranged forces of the Born charges. A mode's diffusivity sums its couplings to the others by the heat flux, and we gave that sum's delta function a Gaussian's standard deviation of 0.98 meV, which is four spacings of the lower half of the modes. The modes have Bose–Einstein statistics, and the structure is frozen at every temperature. Anharmonicity, the long free paths of sound waves, any electrons' heat and a film's interfaces are left out.", "known_error": "It usually reads low, and it failed its check on films. For about 55 bulk oxide glasses at room temperature, it gave a median 0.8 of the measured value, and 0.65 to 1.1 for eight in ten. About a quarter of those were measured as diffusivities, which we multiplied by our own heat capacities. For 19 oxide and nitride films the median was 0.8 too, but that range was 0.5 to 1.6, and it predicted the changes between one laboratory's films no better than assuming none. In–Zn and In–Ga–Zn oxides read 0.45 to 0.75, and no oxide of Hf or Zr could be checked. Other temperatures are nearly unchecked, and the cold values can be much lower still, as Si₃N₄'s was at 100 K.", "at_300_k_w_per_m_k": 0.821, "along_x_y_and_z_at_300_k_w_per_m_k": [0.827, 0.797, 0.839], "by_temperature_w_per_m_k": {"100 K": 0.471, "150 K": 0.613, "200 K": 0.709, "250 K": 0.775, "300 K": 0.821, "400 K": 0.878, "500 K": 0.908, "600 K": 0.927}}, "dielectric_response": {"method": "Perturbation theory in r²SCAN+rVV10 by our DFT code, on a shifted 2×2×2 mesh, with the ions' part from the harmonic modes at Γ. One soft mode can dominate that part in a cell.", "known_error": "These weren't themselves checked against measurements. In 356 oxide cells both constants were a median 2% above those of a method in VASP, whose static constant erred by about 25% against measured oxides. That one was 1.6 to 1.8 times too high for five of nine films with much La or Zr, and only 0.4 to 0.6 of the four highest measured constants, those of Nb₂O₅, SrTa₂O₆, LaLuO₃ and a bismuth borate.", "electronic_dielectric_constant": 4.09, "static_dielectric_constant": 15.2, "mean_born_charges_e": {"Ga": 2.91, "O": -2.05, "Sn": 3.97, "Zn": 2.19}}, "run_times": ["r²SCAN+rVV10 relaxation, perturbation theory with a field and Allen–Feldman sums in our DFT code (100 atoms): 673 s on 16 vCPUs (AMD EPYC)."]}